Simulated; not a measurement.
{"formula": "Bi3FeO6", "space_group": "Cmc2_1", "property": "magnetic ordering temperature, exchange couplings and magnons", "method": {"name": "r²SCAN+U (U = 2.5 eV on Fe) fit to collinear orders' energies, with a classical Monte Carlo", "program": "The DFT code and UppASD 6.0.2", "known_error": "On oxides and fluorides with a U it was mostly too low, and came within a quarter of the measured ordering temperature for 7 of 9 in our first test but only 1 of 11 in a second, where it gave 0.1 to 2 times the measured one, and it was far too high for a ferromagnetic iodide."}, "notes": ["These values belong to the calculated collinear order, which may well not be the real one, and another order would have others.", "The couplings are from the energies of collinear orders, with the relaxed crystal held. 15 runs were made, in cells of up to 40 atoms. The k-meshes have 16 to 32 points.", "The model leaves out anisotropy, which can hold a collinear order against a small gain.", "The Curie–Weiss temperature is much rougher than an ordering temperature, and can have the wrong sign where couplings compete.", "A coupling's neighbours are the number of such pairs that an atom of its first site has, on average.", "With the same couplings, quantum spins S would have mean-field and Curie–Weiss temperatures (S + 1)/S times as large as these classical ones.", "With a U the couplings and magnons may still be too strong. Classical spins order too low, which can hide that in the temperature.", "The values leave out spin–orbit coupling.", "The remaining notes are on the crystal's structure and ground state.", "In our tests on oxides, the gap in r²SCAN with a U missed measured ones by 0.5 eV on average, and was about as often too wide as too narrow.", "With spin–orbit coupling a gap in r²SCAN+U is usually too narrow, so it needn't be nearer the real one than the gap without.", "r²SCAN+U can choose the wrong magnetic order, or give one to a crystal that really has none."], "caution": "Some of these results are doubtful; see the notes after them.", "structure": {"cell": {"a": 9.512, "b": 11.786, "c": 5.503}, "sites": [["Bi", "4a", 0, 0.1028, 0], ["Bi", "8b", 0.193, 0.3836, -0.0132], ["Fe", "4a", 0, 0.3063, 0.54], ["O", "4a", 0, 0.2744, 0.2079], ["O", "4a", 0, 0.4421, 0.7199], ["O", "8b", 0.1526, 0.034, 0.252], ["O", "8b", 0.1631, 0.2468, 0.7009]], "relaxed_in": "r²SCAN+U (U = 2.5 eV on Fe)", "starting_structure": "a calculated one from the Alexandria database"}, "values": {"neel_temperature_K": null, "mean_field_temperature_K": null, "curie_weiss_temperature_K": -3.4, "model_keeps_the_order": false, "magnon_bandwidth_meV": null, "mean_spins_with_what_they_induce_μB": {"Fe": 5.0}, "chief_couplings": [{"pair": "Fe–Fe", "distance_Å": 5.33, "neighbours": 2, "spins": "opposed", "J_meV": 0.14}, {"pair": "Fe–Fe", "distance_Å": 5.5, "neighbours": 2, "spins": "parallel", "J_meV": 0.97}, {"pair": "Fe–Fe", "distance_Å": 5.65, "neighbours": 4, "spins": "opposed", "J_meV": -0.82}, {"pair": "Fe–Fe", "distance_Å": 7.57, "neighbours": 4, "spins": "parallel", "J_meV": 0.06}, {"pair": "Fe–Fe", "distance_Å": 9.36, "neighbours": 4, "spins": "parallel", "J_meV": -0.01}]}, "ground_state": {"method": "r²SCAN+U", "program": "dft", "energy_above_hull_meV_per_atom": 70, "magnetic_order": "antiferromagnetic"}, "notes_on_the_results": {"notes": ["They are fitted to E = −Σ J e·e over pairs of unit vectors, so a positive J favours parallel spins. There are 6 couplings, out to 9.4 Å, which take in those of longer bonds. Of the couplings, 1 is too small to tell from none, and taken as none. The fit misses the energies by 0.02 meV per spin, where those energies span 3.8 meV per spin. One of the orders lies 0.08 meV per spin below the calculated order.", "All of one atom's couplings add up to: Fe +5.12 meV. In such a sum each counts as positive where it favours this order. In the model, parallel spins lie 3.0 meV per spin above this order, with the structure held.", "Cooled in UppASD, the model ends in another collinear order, 0.10 meV per spin below this order. That gain is 3.8% of the cooled state's energy. In that state the Fe–Fe pairs at 5.33 Å that are opposed in this order have a mean cosine of +1.00, and the Fe–Fe pairs at 7.57 Å that are parallel in this order have a mean cosine of −1.00.", "In a classical Monte Carlo (UppASD) the cooled state orders at 12 K, against 21 K in mean field. Since that state isn't the collinear order that was calculated, neither of its temperatures is given as a value. Its layers or chains are hardly coupled, or their couplings cancel, and a lone layer or chain of such spins never quite orders. So the Monte Carlo's figure is only an estimate: the temperature at which the order spreads across the finite sample that was simulated, or across one of its layers. Whether and where the real crystal orders would depend on its anisotropy and on quantum fluctuations, which are left out."]}, "run_times": {"this_property": ["r²SCAN+U single point, 2 runs (20 atoms, 32 k-points, spin-polarised): 91 to 95 s each on 4 vCPUs (AMD EPYC).", "r²SCAN+U single point, 13 runs (40 atoms, spin-polarised): from 19 s (16 k-points) to 2.2 min (18 k-points) on 16 vCPUs, summing to 11 min.", "UppASD, classical Heisenberg Monte Carlo temperature scan with the model's ground state (2 spins and 16 couplings per cell, supercells of some thousands of spins): 27 s on 16 vCPUs (Intel Xeon).", "Together these used 3.3 vCPU-hours."]}}